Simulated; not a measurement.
{"formula": "Fe10OF19", "space_group": "Amm2", "property": "refractive index and optical absorption", "method": {"name": "r²SCAN+U by independent particles, moved to HSE06's gap, without excitons, local fields, phonons or spin–orbit coupling", "program": "dft", "known_error": "We have no test on magnets, and in our tests on 54 other crystals with direct gaps over 1.2 eV, it missed the refractive index measured below the gap by 3% on average."}, "notes": ["In a magnet one shift for all transitions is crude, and those within an ion's own shell, which colour many such crystals, are missing.", "The onsets share the error of HSE06's gap. In our tests on 44 magnetic insulators of 3d metals, HSE06 missed the measured gap, mostly an edge of absorption, by 0.7 eV on average, and was usually too wide.", "Coordinates of k are in the reciprocal axes of the conventional cell.", "The remaining notes are on the crystal's structure and ground state.", "In our tests on five chlorides and bromides, the gap in r²SCAN with a U was up to 1.5 eV too narrow. We have tested no fluoride, whose gap may be several eV too narrow.", "r²SCAN+U can choose the wrong magnetic order, or give one to a crystal that really has none."], "caution": "Some of these results are doubtful; see the notes after them.", "values": {"refractive_index_at_long_wavelengths": 1.61, "electronic_permittivity": 2.61, "refractive_index_at_589_nm": 1.66, "refractive_index_at_589_nm_by_polarisation": {"along a": 1.71, "along b": 1.61, "along c": 1.65}, "birefringence_at_long_wavelengths": 0.065, "birefringence_at_589_nm": 0.1, "abbe_number": null, "onset_of_direct_absorption_at_1_per_μm_eV": 2.65, "onset_above_band_gap_eV": 1.39, "onset_of_direct_absorption_at_10_per_μm_eV": 5.87, "direct_absorption_at_589_nm_per_μm": 0.089, "efficiency_of_an_ideal_solar_cell_0.5_μm_thick_by_direct_absorption_percent": 4.1}, "structure": {"cell": {"a": 3.255, "b": 33.456, "c": 6.652}, "sites": [["Fe", "2a", 0, 0, 0], ["Fe", "2b", 0.5, 0, 0.4568], ["Fe", "4d", 0, 0.0994, 0.494], ["Fe", "4d", 0, 0.2, 0.9953], ["Fe", "4e", 0.5, 0.0999, 0.9928], ["Fe", "4e", 0.5, 0.1997, 0.4949], ["O", "2a", 0, 0, 0.2974], ["F", "2a", 0, 0, 0.6838], ["F", "4d", 0, 0.099, 0.1956], ["F", "4d", 0, 0.1013, 0.7918], ["F", "4d", 0, 0.2001, 0.2946], ["F", "4d", 0, 0.1995, 0.696], ["F", "4e", 0.5, 0.0406, 0.9813], ["F", "4e", 0.5, 0.0585, 0.5014], ["F", "4e", 0.5, 0.1397, 0.4908], ["F", "4e", 0.5, 0.1597, 0.998], ["F", "4e", 0.5, 0.2405, 0.9952]], "relaxed_in": "r²SCAN+U (U = 2.5 eV on Fe)", "starting_structure": "a calculated one from the Materials Project"}, "ground_state": {"method": "r²SCAN+U", "program": "dft", "energy_above_hull_meV_per_atom": 11, "magnetic_order": "ferrimagnetic"}, "notes_on_the_results": {"notes": ["Every transition is moved up by 0.52 eV, which makes the least direct gap 1.47 eV, as in HSE06. The band gap in HSE06 is 1.27 eV, and without phonons nothing is absorbed between the two. The calculated cell is nearly 5 copies of a smaller one, whose bands it folds together, so the least direct gap here may be an indirect gap of that smaller cell.", "The transition across r²SCAN+U's least direct gap, at the zone-boundary point k = (0.5, 0.5, 0.5) in this cell's folded zone, is forbidden or nearly so: its Kane energy 2|p|²/m is under 0.01 eV. No transition at that point up to 3.0 eV higher has a mean Kane energy of 1 eV.", "Direct absorption that is under 1 per μm, but can still matter in a thick piece, begins at the least direct gap of 1.47 eV.", "Some polarisation reaches 1 per μm at 2.64 eV, and at 3.46 eV all of them do, a spread of 0.82 eV. By axis, it is first reached at 2.64 eV along a, 3.46 eV along b and 2.71 eV along c.", "Up to 8 eV, the mean ε₂, smoothed by 0.1 eV, has peaks of 0.58 at 3.5 eV, 0.35 at 5.0 eV and 1.0 at 7.1 eV.", "Light of 589 nm lies above the direct gap, so the index there is the real part of a complex one, which we haven't tested and which can change fast with the wavelength. The mean index rises by 0.0613 from 656 to 486 nm, for an Abbe number of 10.7, which doesn't count, since the crystal absorbs at or near those wavelengths.", "Sunlight (AM1.5G) offers 36.8 mA/cm² above the band gap of 1.27 eV, of which a film 500 nm thick on a mirror, with no reflection at its front, absorbs 4.8 by direct transitions. With only the radiative loss of a perfect absorber with that gap, a film's efficiency would be 4.1%."]}, "run_times": {"this_property": ["HSE06 single point with band energies (30 atoms, 35 k-points, bands at 5 k-points, spin-polarised): 1.7 min on 32 vCPUs (AMD EPYC).", "r²SCAN+U single point with independent-particle optics (30 atoms, 120 k-points, 60-point k-mesh for the optics, 282 bands, k·p interpolation between the k-points, spin-polarised): 2.7 min on 16 vCPUs (AMD EPYC).", "r²SCAN+U single point with independent-particle optics (30 atoms, 120 k-points, 1 k-point for the optics, 88 empty bands, spin-polarised): 4.3 min on 16 vCPUs (AMD EPYC).", "Together these used 2.8 vCPU-hours."]}}